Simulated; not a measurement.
{"guest": "S", "face": "Ru(10-11)", "about": "S on the face and between the atoms under it. That bears on whether it gathers at the face of a growing film of Ru, or is buried in it. The face was cut from the crystal with a = 2.71, c = 4.28 Å.", "coverage": "1 S atom in the cell, or 1.5 on each nm²", "method": "Plane-wave PAW DFT in VASP 6.6.1, with its usual datasets at 450 eV. rev-vdW-DF2 made the structures, from the proposals of the learned potential PET-MAD. RPBE, BEEF-vdW and r²SCAN+rVV10 are single points on those, with all lengths scaled to each one's own lattice. The face is an ideal one, in a small cell with no other defect, and energies are electronic unless they say otherwise. The slab is Ru60, 10.5 Å thick with its lowest 20 atoms held, in a cell of 0.66 nm² by 24.1 Å. Its k-mesh is 3×3 for structures and 4×4 shifted for energies, which are extrapolated from a Gaussian smearing of 0.2 eV, and have a dipole correction. The slab's runs have no spin, and each state was tested for a magnet from one start in rev-vdW-DF2. Against rev-vdW-DF2's, lengths are +0.9% in RPBE, +0.8% in BEEF-vdW, -0.3% in r²SCAN+rVV10. A depth is measured from the surface that a ball of radius 4 Å traces as it rolls over the film's nuclei. An atom is on the face where that is negative, shallow down to 2.15 Å, and deep from there to 4.3 Å.", "search": "PET-MAD relaxed 133 starts of the atom, on the face and under it, and found 14 minima that leave the other atoms on their sites. DFT relaxed the lowest few of each zone. A zone's state is the lowest that ended there. Any structure in which whole planes of the film had slid was set aside, even if lower, since these values are for the unfaulted film. PET-MAD then tried 94 bands between near minima, and 48 pushes of the atom. A top is the highest saddle that DFT converged on the lowest route that was found between two states, and was followed down on both sides. A route may begin at any site on the face whose depth is less than −0.8 Å, since moves along the face are taken to be easier. A lower state or route may exist, and a hop this near the face needn't have the bulk's barrier. Last, as a test, each buried state with a film atom over 0.6 Å off its clean site was shaken at random, by about 0.08 Å an atom, and relaxed again. One such shake can miss an unstable state.", "known_errors": ["Our check against measurements, mostly quoted ones, had only lone atoms in pure metals, with no halogen and only two on a lattice site. It added the interstitials' zero-point energies. For the deepest H's energy against the enthalpy of solution in the bulk, in 14 cases (H), rev-vdW-DF2 was off by a mean 0.11 eV (24% of their mean size), and by 21% in the changes between them, which met our mark. The first figure is 42% in RPBE, 52% in BEEF-vdW and 23% in r²SCAN+rVV10. For the face's state against the deepest, beside the enthalpy of segregation, in 15 cases (C, S, Si and H), rev-vdW-DF2 was off by a mean 0.29 eV (23% of their mean size), and by 56% in the changes between them, which missed our mark. The first figure is 25% in RPBE, 25% in BEEF-vdW and 30% in r²SCAN+rVV10. Those on a lattice site were off by 0.70 eV (50%) and 0.75 eV (79%), against measurements that we had marked beforehand as weak.", "For the barriers against measured ones, most of which are of diffusion in the bulk and were set beside the inner hop's, in 15 cases (C, H, N and O), rev-vdW-DF2 was off by a mean 0.24 eV (18% of their mean size), and by 34% in the changes between them, which missed our mark. The first figure is 17% in RPBE, 19% in BEEF-vdW and 19% in r²SCAN+rVV10.", "In random samples, the differences between a case's states and tops moved by a mean 0.01 eV (1% of their mean size) and at most 0.10 eV, in 174 cases, with two more k-points each way in rev-vdW-DF2. Lone atoms' formation energies then moved by a mean 0.01 eV (1% of their mean size) and at most 0.14 eV, in 171 cases. The Bader charges' grid wasn't tested.", "Our DFT code, a second code with its own datasets, differed on the energies between states and tops by a mean 0.02 eV (1% of their mean size) and at most 0.14 eV, in 122 cases, and in r²SCAN+rVV10 by a mean 0.02 eV (1% of their mean size) and at most 0.15 eV, in 122 cases. It didn't repeat the formation energies.", "On lattice sites, a larger slab moved those differences in rev-vdW-DF2 by a mean 0.11 eV (13% of their mean size) and at most 0.53 eV, in 18 cases, and the formation energies by a mean 0.09 eV (5% of their mean size) and at most 0.59 eV, in 20 cases.", "Between the atoms, a larger slab moved those differences in rev-vdW-DF2 by a mean 0.08 eV (4% of their mean size) and at most 0.37 eV, in 9 cases, and the formation energies by a mean 0.05 eV (4% of their mean size) and at most 0.20 eV, in 9 cases.", "With three times the starts, on the same potential, 1 of 119 states and 1 of 15 tops were new or over 0.05 eV lower."], "states": {"on the face": {"formation_energy_eV": {"from": "H2S less H2, in the gas", "rev-vdW-DF2": -3.13, "RPBE": -2.55, "BEEF-vdW": -2.83, "r²SCAN+rVV10": -3.24, "range": "0.69 eV, 23% of their mean size", "signs": "agree"}, "in_rev-vdW-DF2": {"depth_Å": -1.87, "height_over_the_clean_face's_outermost_atoms_Å": 1.28, "nearest_neighbours_Å": {"Ru": [2.37, 2.37, 2.4, 2.4]}, "bader_charge_e": -0.46, "largest_move_of_a_film_atom_Å": 0.08, "strain_energy_of_the_film_without_its_guests_on_the_structures_mesh_eV": 0.13, "wavenumbers_cm-1": "212 226 287", "it_and_its_neighbours_Å": "S 0.00 0.00 1.28; Ru 0.31 -2.00 0.04; Ru -1.99 -0.33 0.04; Ru -0.37 1.81 -0.24; Ru 1.84 0.23 -0.24"}}, "shallow": "No minimum was found that leaves the other atoms on their sites. DFT's starts there ended 2 with one of the film's atoms moved by over 1.5 Å. The lowest structure at that depth, with one of the film's atoms moved by over 1.5 Å, lies +3.94 eV from the state on the face, in rev-vdW-DF2 on the structures' mesh.", "deep": {"formation_energy_eV": {"from": "H2S less H2, in the gas", "rev-vdW-DF2": 2.51, "RPBE": 2.89, "BEEF-vdW": 2.58, "r²SCAN+rVV10": 2.59, "range": "0.38 eV, 14% of their mean size", "signs": "agree"}, "energy_over_that_on_the_face_eV": {"rev-vdW-DF2": 5.64, "RPBE": 5.44, "BEEF-vdW": 5.41, "r²SCAN+rVV10": 5.84, "range": "0.43 eV, 8% of their mean size", "signs": "agree"}, "in_rev-vdW-DF2": {"depth_Å": 2.78, "height_over_the_clean_face's_outermost_atoms_Å": -3.01, "nearest_neighbours_Å": {"Ru": [2.21, 2.25, 2.27, 2.3, 2.34]}, "bader_charge_e": -0.45, "largest_move_of_a_film_atom_Å": 1.49, "strain_energy_of_the_film_without_its_guests_on_the_structures_mesh_eV": 4.01, "wavenumbers_cm-1": "269 293 451", "it_and_its_neighbours_Å": "S 0.00 0.00 -3.01; Ru 0.49 0.00 -0.85; Ru -1.96 -0.35 -4.05; Ru 0.34 -1.99 -4.04; Ru -0.37 1.81 -4.38; Ru 1.88 0.20 -4.39"}}}, "barriers": {"rates": "By transition-state theory for one atom, at kT/h over the highest in free energy of the top and the two states, with no tunnelling or count of equivalent paths. Only that atom vibrates, harmonically and as in rev-vdW-DF2, with modes under 50 cm⁻¹ raised to that. At a top it has the two modes across its own motion.", "°C": [200, 300, 400], "from the face to the deep state": {"route": "PET-MAD's route has 5 saddles, of which DFT tried the highest 4. DFT tried the tops of 3 routes.", "inward": {"barrier_eV": {"rev-vdW-DF2": 6.05, "RPBE": 5.74, "BEEF-vdW": 5.71, "r²SCAN+rVV10": 6.29, "range": "0.58 eV, 10% of their mean size"}, "rev-vdW-DF2_zero_point_change_to_the_top_eV": -0.01, "rev-vdW-DF2_prefactor_at_300_°C_per_s": "3.7e+12", "log10_rate_constant_per_s": {"rev-vdW-DF2": [-51.8, -40.6, -32.7], "RPBE": [-48.5, -37.8, -30.3], "BEEF-vdW": [-48.2, -37.6, -30.1], "r²SCAN+rVV10": [-54.4, -42.7, -34.5], "range": [6.2, 5.1, 4.4]}}, "outward": {"barrier_eV": {"rev-vdW-DF2": 0.41, "RPBE": 0.3, "BEEF-vdW": 0.3, "r²SCAN+rVV10": 0.45, "range": "0.15 eV, 41% of their mean size"}, "rev-vdW-DF2_zero_point_change_to_the_top_eV": -0.02, "rev-vdW-DF2_prefactor_at_300_°C_per_s": "7.1e+12", "log10_rate_constant_per_s": {"rev-vdW-DF2": [8.7, 9.5, 10.0], "RPBE": [9.9, 10.4, 10.8], "BEEF-vdW": [9.8, 10.4, 10.8], "r²SCAN+rVV10": [8.2, 9.1, 9.7], "range": [1.7, 1.3, 1.1]}}, "top_in_rev-vdW-DF2": {"depth_Å": 1.07, "height_over_the_clean_face's_outermost_atoms_Å": -1.27, "nearest_neighbours_Å": {"Ru": [2.18, 2.25, 2.31, 2.33, 2.39]}, "bader_charge_e": -0.37, "largest_move_of_a_film_atom_Å": 2.61, "strain_energy_of_the_film_without_its_guests_on_the_structures_mesh_eV": 4.93, "wavenumbers_cm-1": "282 343", "it_and_its_neighbours_Å": "S 0.00 0.00 -1.27; Ru 1.00 0.68 0.54; Ru -1.97 -0.47 -0.30; Ru -0.01 2.20 -1.98; Ru 0.22 -2.12 -0.33; Ru 2.22 0.58 -1.95"}, "minima_on_its_two_sides_in_rev-vdW-DF2": {"outer": {"is": "with one of the film's atoms moved by over 1.5 Å", "depth_Å": 0.09, "eV_against_the_top_on_the_structures_mesh": -0.21}, "inner": {"is": "with one of the film's atoms moved by over 1.5 Å", "depth_Å": 1.6, "eV_against_the_top_on_the_structures_mesh": -0.19}}}}, "notes_on_the_results": {"doubts": ["The deep state has one of the film's atoms 1.5 Å off its site, so its energy includes that rearrangement."]}, "run_times": ["rev-vdW-DF2 single points on a crystal at several volumes in VASP (2 atoms): 370 s on 16 vCPUs (AMD EPYC).", "RPBE single points on a crystal at several volumes in VASP (2 atoms): 45 s on 16 vCPUs (AMD EPYC).", "BEEF-vdW single points on a crystal at several volumes in VASP (2 atoms): 384 s on 16 vCPUs (AMD EPYC).", "r²SCAN+rVV10 single points on a crystal at several volumes in VASP (2 atoms): 132 s on 16 vCPUs (AMD EPYC).", "a search with the learned potential PET-MAD, 5 runs (60 to 61 atoms): 17 to 10,874 s each on 16 vCPUs (AMD EPYC, Intel Xeon).", "rev-vdW-DF2 relaxation of a slab in VASP, with the learned potential PET-MAD choosing the steps, 9 runs (60 to 61 atoms): 1,111 to 3,246 s each on 16 vCPUs (AMD EPYC, Intel Xeon).", "rev-vdW-DF2 single point on a slab in VASP, with Bader's charges by critic2, 4 runs (60 to 61 atoms): 1,082 to 1,358 s each on 16 vCPUs (AMD EPYC).", "RPBE, BEEF-vdW and r²SCAN+rVV10 single points on a slab in VASP, 4 runs (60 to 61 atoms): 4,289 to 10,512 s each on 16 vCPUs (AMD EPYC, Intel Xeon).", "rev-vdW-DF2 test for spin in VASP (60 atoms): 2,128 s on 16 vCPUs (Intel Xeon).", "rev-vdW-DF2 test for spin, force constants of a guest, and single point without it in VASP, 3 runs (61 atoms): 4,160 to 15,096 s each on 16 vCPUs (AMD EPYC).", "rev-vdW-DF2 search for a saddle in VASP, with the learned potential PET-MAD choosing the steps, 6 runs (61 atoms): 3,279 to 4,821 s each on 16 vCPUs (AMD EPYC, Intel Xeon).", "rev-vdW-DF2 relaxations from a saddle's two sides in VASP, with the learned potential PET-MAD choosing the steps (61 atoms): 5,921 s on 16 vCPUs (AMD EPYC).", "rev-vdW-DF2 band between two minima in VASP, with the learned potential PET-MAD choosing the steps (61 atoms): 13,127 s on 32 vCPUs (AMD EPYC).", "rev-vdW-DF2 relaxation of a molecule, and its single points in four functionals, in VASP, 2 runs (2 to 3 atoms): 132 to 206 s each on 16 vCPUs (AMD EPYC)."]}